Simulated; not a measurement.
{"formula": "SrAg6F8", "space_group": "R-3", "property": "elastic stiffness", "method": {"name": "r²SCAN, from the stresses under strains of about 1% with the atoms relaxed, at 0 K", "program": "dft", "known_error": "In our tests of r²SCAN on semiconductors and insulators without moments, the bulk modulus was typically 6% from the measured one (167 crystals), and the shear modulus 4%, mostly too high (57)."}, "notes": ["The constants are the independent ones, in Voigt's notation, with x along a and y in the plane of a and b.", "The first three moduli are a polycrystal's, as Hill's means of Reuss's and Voigt's bounds, and they give the sound speeds and the Debye temperature. The hydrostatic bulk modulus is a single crystal's, in the limit of zero pressure. The minimum conductivity is Cahill's estimate of what vibrations alone would carry in the same solid fully disordered, at high temperature, and isn't the crystal's.", "An elastically stable crystal can still have unstable vibrations.", "The remaining notes are on the crystal's structure and ground state.", "r²SCAN puts Cu's and Ag's filled d levels too high, so such a compound's gap is typically 1 to 2 eV too narrow, and can close."], "caution": "Some of these results are doubtful; see the notes after them.", "values": {"bulk_modulus_GPa": 61.4, "shear_modulus_GPa": 6.6, "young_modulus_GPa": 19.0, "poisson_ratio": 0.45, "elastically_stable": true, "elastic_constants_GPa": {"C11": 71.7, "C12": 57.9, "C13": 59.3, "C33": 61.3, "C44": 17.2, "C14": -3.8, "C15": 8.1}, "density_g_per_cm3": 6.28, "hydrostatic_bulk_modulus_GPa": 60.7, "bulk_modulus_bounds_GPa": [60.7, 62.0], "shear_modulus_bounds_GPa": [3.0, 10.1], "universal_anisotropy_index": 12, "bulk_over_shear_modulus": 9.34, "young_moduli_along_x_y_z_GPa": [6.9, 6.9, 7.0], "linear_compressibilities_along_x_y_z_per_TPa": [2.19, 2.19, 12.1], "longitudinal_sound_speed_km_per_s": 3.34, "transverse_sound_speed_km_per_s": 1.02, "mean_sound_speed_km_per_s": 1.16, "debye_temperature_K": 139, "minimum_lattice_thermal_conductivity_W_per_m_K": 0.48}, "structure": {"cell": {"a": 9.522, "c": 8.954}, "sites": [["Ag", "18f", 0.0041, 0.2192, 0.3805], ["Sr", "3a", 0, 0, 0], ["F", "6c", 0, 0, 0.2815], ["F", "18f", 0.0446, 0.7811, 0.101]], "relaxed_in": "r²SCAN", "starting_structure": "a calculated one from the Alexandria database"}, "ground_state": {"method": "r²SCAN", "program": "dft", "energy_above_hull_meV_per_atom": 58, "magnetic_order": "none"}, "notes_on_the_results": {"notes": ["The crystal is so anisotropic that its polycrystal's shear modulus, and what follows from that, is only a rough guide."]}, "run_times": {"this_property": ["r²SCAN relaxation in a fixed cell for the elastic constants, 5 runs (15 atoms, 100 k-points): from 8 s (2 steps) to 25 s (5 steps) on 16 vCPUs (AMD EPYC), summing to 1.7 min."]}}